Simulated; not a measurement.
{"formula": "K2ScInI6", "space_group": "R3", "property": "relaxed structure and formation energy", "method": {"name": "r²SCAN+rVV10", "program": "our DFT code"}, "notes": ["A learned potential took the relaxation's first steps, and DFT finished it. No distortion of lower symmetry was looked for, except any that an order of spins or orbitals brings, so the crystal may be unstable against one.", "The values with spin–orbit coupling rest on a further run, with no atom moved. All the others leave it out. In our tests on six compounds, our DFT code and VASP differed by 0.01 eV per atom on average in the coupling's effect on the formation energy.", "The hull is built from a list of measured and predicted phases of these elements, in the same method. Most of those were relaxed by a learned potential and then loosely by DFT, which in a few left the potential's cell as it was.", "In our tests the cohesive energies of 22 transition metals missed by 0.4 eV per atom on average, and a compound carries its elements' errors in proportion.", "A label such as K1 counts that element's sites, in the structure's order.", "The formation energy is relative to bcc K, hcp Sc (ferromagnetic in r²SCAN+rVV10, unlike the real metal; the moments lower that metal by about 40 meV per Sc atom), fcc In and solid I₂.", "The gap of a halide in r²SCAN+rVV10 is typically 25 to 35% too narrow, by our tests."], "structure": {"cell": {"a": 8.472, "c": 20.693}, "sites": [["K", "3a", 0, 0, 0], ["K", "3a", 0, 0, 0.4832], ["Sc", "3a", 0, 0, 0.6987], ["In", "3a", 0, 0, 0.2058], ["I", "9b", 0.0301, 0.4129, 0.4439], ["I", "9b", 0.0752, 0.7015, 0.2823]], "relaxed_in": "r²SCAN+rVV10", "before_relaxation": {"source": "a calculated one from the Alexandria database", "space_group": "R3", "cell": {"a": 8.539, "c": 21.753}, "sites": [["K", "3a", 0, 0, 0], ["K", "3a", 0, 0, 0.4888], ["Sc", "3a", 0, 0, 0.6973], ["In", "3a", 0, 0, 0.2043], ["I", "9b", 0.0305, 0.4128, 0.439], ["I", "9b", 0.0783, 0.7051, 0.2835]]}}, "values": {"formation_energy_eV_per_atom": -1.309, "energy_above_hull_meV_per_atom": 47, "cohesive_energy_eV_per_atom": 3.05, "band_gap_eV": 1.91, "gap_is_direct": false, "least_direct_gap_eV": 1.99, "density_g_per_cm3": 3.87, "volume_Å3_per_atom": 42.87, "magnetic_order": "none", "formation_energy_with_spin_orbit_eV_per_atom": -1.293, "band_gap_with_spin_orbit_eV": 1.85, "least_direct_gap_with_spin_orbit_eV": 1.93, "dimensions_of_bonding": 3, "is_polar": true, "nearest_neighbours_Å": {"Sc–I": 2.89, "In–I": 3.3, "K–I": 3.47}, "neighbours": {"K1": "6 I (3 at 3.47 and 3 at 3.62 Å)", "K2": "6 I (3 at 3.47 and 3 at 3.61 Å)", "Sc": "6 I (3 at 2.89 and 3 at 2.91 Å) [ScI₆ octahedron]", "In": "6 I (3 at 3.30 and 3 at 3.43 Å) [InI₆ octahedron, angles 85 to 99°]", "I1": "1 Sc at 2.89 Å, 1 In at 3.43 Å and 2 K at 3.47 and 3.62 Å", "I2": "1 Sc at 2.91 Å, 1 In at 3.30 Å and 2 K at 3.47 and 3.61 Å"}, "lowest_mixture_of_other_formulas": [{"formula": "KI", "space_group": "Fm-3m", "share_of_atoms": 0.4, "formation_energy_eV_per_atom": -1.693, "structure_is_from": "the Materials Project"}, {"formula": "ScI3", "space_group": "R-3", "share_of_atoms": 0.4, "formation_energy_eV_per_atom": -1.437, "structure_is_by_analogy": true}, {"formula": "InI", "space_group": "Cmcm", "share_of_atoms": 0.2, "formation_energy_eV_per_atom": -0.522, "structure_is_from": "the Materials Project"}], "energy_above_that_mixture_meV_per_atom": 47}, "notes_on_the_results": {"notes": ["Through its 6 I, Sc shares corners with 6 In. Through its 6 I, In shares corners with 6 Sc. That count leaves out K.", "Another structure of this formula, one from the Materials Project in space group Fm-3m, lies 66 meV per atom above the crystal.", "No moments survive from a start with parallel spins.", "The band gap is indirect, from the zone-boundary point k = (0, 0, 1.5) to the zone-boundary point k = (0.5, 0, 0.5). The least direct gap lies at the zone-boundary point k = (0.5, 0, 0.5). Here k is in the reciprocal axes of the conventional cell."], "on_the_method": {"known_error": "On compounds with a large volume per atom in our tests, it missed measured formation enthalpies by 0.06 eV per atom and volumes by 1.7% on average. Its competing phases and elements may have used any of our builds. Put on one zero, their energies agreed within 0.13 meV per atom in nine of ten, but about one magnetic run in fifty ended in another state."}}, "run_times": {"relaxation_and_ground_state": ["The learned potential PET-MAD, first guess at the structure, which DFT may not use (10 atoms): 9 s on 4 vCPUs (AMD EPYC).", "Our DFT code, r²SCAN+rVV10 single point, 2 runs (10 atoms): 7 s (16 k-points) and 17 s (3×3×3 k-mesh, spin-polarised) on 4 vCPUs (Intel Xeon).", "Our DFT code, r²SCAN+rVV10 relaxation, 2 runs (10 atoms): 14 s (3×3×3 k-mesh, 8 steps) and 15 s (98 k-points, 2 steps) on 16 vCPUs (Intel Xeon).", "Our DFT code, r²SCAN+rVV10 single point with band energies, 2 runs (10 atoms, 3×3×3 k-mesh): 10 s (bands at 44 k-points) and 14 s (bands at 35 k-points) on 16 vCPUs (Intel Xeon).", "Our DFT code, r²SCAN+rVV10+SOC single point with band energies (10 atoms, 16 k-points, bands at 11 k-points): 9 s on 16 vCPUs (AMD EPYC).", "Together these used 19 vCPU-minutes."]}}